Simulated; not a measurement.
{"formula": "Sc2GeS4", "space_group": "Pnma", "property": "relaxed structure and formation energy", "method": {"name": "r²SCAN", "program": "dft", "known_error": "On compounds other than oxides and halides in our tests, it missed measured formation enthalpies by 0.06 eV per atom and volumes by 1.6% on average. Its competing phases and elements may have used any of our builds. Put on one zero, their energies agreed within 0.13 meV per atom in nine of ten, but about one magnetic run in fifty ended in another state."}, "notes": ["The hull is built from a list of measured and predicted phases of these elements, in the same method. Most of those were relaxed by a learned potential and then loosely by DFT, which in a few left the potential's cell as it was.", "In our tests the cohesive energies of 22 transition metals missed by 0.4 eV per atom on average, and a compound carries its elements' errors in proportion.", "A label such as Sc1 counts that element's sites, in the structure's order.", "The formation energy is relative to hcp Sc (ferromagnetic in r²SCAN, unlike the real metal; the moments lower that metal by about 40 meV per Sc atom), diamond Ge and orthorhombic S₈.", "Our list of phases has no other structure of this formula, so none was compared.", "The gap in r²SCAN is typically 20 to 30% too narrow, by our tests."], "values": {"formation_energy_eV_per_atom": -1.577, "energy_above_hull_meV_per_atom": 78, "cohesive_energy_eV_per_atom": 4.97, "band_gap_eV": 1.37, "gap_is_direct": false, "least_direct_gap_eV": 1.45, "density_g_per_cm3": 3.25, "volume_Å3_per_atom": 21.2, "magnetic_order": "none", "dimensions_of_bonding": 3, "is_polar": false, "nearest_neighbours_Å": {"Ge–S": 2.37, "Sc–S": 2.5}, "neighbours": {"Sc1": "6 S at 2.51 to 2.75 Å [ScS₆ octahedron, angles 78 to 103°]", "Sc2": "6 S at 2.50 to 2.66 Å [ScS₆ octahedron, angles 85 to 96°]", "Ge": "5 S (1 at 2.37, 2 at 2.63 and 2 at 3.10 Å) [2 more S at 3.41 Å]", "S1": "3 Sc (1 at 2.61 and 2 at 2.75 Å) and 2 Ge at 2.63 Å", "S2": "3 Sc (2 at 2.51 and 1 at 2.66 Å) and 2 Ge at 3.10 Å", "S3": "3 Sc (2 at 2.50 and 1 at 2.52 Å)", "S4": "1 Ge at 2.37 Å and 3 Sc (1 at 2.56 and 2 at 2.65 Å)"}, "shortest_distances_of_other_pairs_Å": {"Sc–Ge": 3.33, "Sc–Sc": 3.56, "Ge–Ge": 3.72}, "lowest_mixture_of_other_formulas": [{"formula": "Sc2S3", "space_group": "Fddd", "share_of_atoms": 0.714, "formation_energy_eV_per_atom": -2.197, "structure_is_from": "the Materials Project"}, {"formula": "GeS2", "space_group": "P2_1/c", "share_of_atoms": 0.214, "formation_energy_eV_per_atom": -0.402, "structure_is_from": "the Materials Project"}, {"formula": "Ge", "share_of_atoms": 0.071}], "energy_above_that_mixture_meV_per_atom": 78}, "structure": {"cell": {"a": 11.869, "b": 3.719, "c": 13.451}, "sites": [["Sc", "4c", 0.0797, 0.25, 0.1195], ["Sc", "4c", 0.0823, 0.25, 0.5863], ["Ge", "4c", 0.3055, 0.25, 0.329], ["S", "4c", 0.0827, 0.25, 0.9255], ["S", "4c", 0.2884, 0.25, 0.6644], ["S", "4c", 0.3784, 0.25, 0.9667], ["S", "4c", 0.4631, 0.25, 0.2204]], "relaxed_in": "r²SCAN", "before_relaxation": {"source": "a calculated one from the Alexandria database", "space_group": "Pnma", "cell": {"a": 11.819, "b": 3.72, "c": 13.456}, "sites": [["Sc", "4c", 0.0752, 0.25, 0.1177], ["Sc", "4c", 0.0833, 0.25, 0.586], ["Ge", "4c", 0.2976, 0.25, 0.3229], ["S", "4c", 0.0836, 0.25, 0.9247], ["S", "4c", 0.2894, 0.25, 0.6682], ["S", "4c", 0.3769, 0.25, 0.9653], ["S", "4c", 0.4628, 0.25, 0.2187]]}}, "notes_on_the_results": {"notes": ["DFT reaches this structure both by itself and after a learned potential has taken the relaxation's first steps. No distortion of lower symmetry was looked for, except any that an order of spins or orbitals brings, so the crystal may be unstable against one.", "Through its 6 S, Sc1 shares a face with 1 Ge, edges with 4 Sc and 1 Ge, and corners with 4 Sc (Sc–S–Sc 119 to 133°) and 6 Ge. Through its 6 S, Sc2 shares edges with 4 Sc and 2 Ge, and corners with 4 Sc (Sc–S–Sc 119 to 133°). Through its 5 S, Ge shares a face with 1 Sc, edges with 3 Sc and 2 Ge, and corners with 6 Sc.", "No moments survive from a start with parallel spins.", "The band gap is indirect, from Γ to a point near k = (0.06, 0.46, 0). The least direct gap lies at Γ. Here k is in the reciprocal axes of the conventional cell."]}, "run_times": {"relaxation_and_ground_state": ["The learned potential PET-MAD, first guess at the structure, which DFT may not use (28 atoms): 12 s on 4 vCPUs (Intel Xeon).", "r²SCAN single point, 2 runs (28 atoms, 20 k-points, spin-polarised): 22 s each on 4 vCPUs (AMD EPYC).", "r²SCAN single point (28 atoms, 84 k-points): 13 s on 16 vCPUs (AMD EPYC).", "r²SCAN relaxation, 2 runs (28 atoms): 12 s (12 k-points, 6 steps) and 17 s (20 k-points, 7 steps) on 16 vCPUs (AMD EPYC).", "r²SCAN single point with band energies, 2 runs (28 atoms, 20 k-points): 10 s (bands at 18 k-points) and 16 s (bands at 65 k-points) on 16 vCPUs (AMD EPYC).", "Together these used 22 vCPU-minutes."]}}